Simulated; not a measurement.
{"formula": "RbBr", "space_group": "Fm-3m", "property": "the optical frequencies, with the atoms that move in each", "method": {"name": "lattice dynamics at Γ, starting from the crystal as relaxed in LDA", "program": "our DFT code", "run_in": "LDA", "as_run": ["Our DFT code calculated the vibrations at Γ by perturbation theory in LDA, for the relaxed crystal."], "in_general": "The harmonic frequencies at the zone centre of the primitive cell are calculated in the ground state's own method and magnetic order, for a metal or an insulator. They leave out the longitudinal shift, anharmonicity and the rest of the zone, so they can't show that a crystal is stable. Against 15 or more crystals' measurements, r²SCAN's and HSE06's highest frequency was typically 2 or 3% off, more if soft. Our DFT code gives the force constants, or VASP the forces on displaced atoms, from which our own scripts take them. The scripts impose the crystal's symmetry and the acoustic sum rule, and find the modes."}, "notes": ["Our DFT code calculated the vibrations at Γ by perturbation theory in LDA, for the relaxed crystal."], "values": {"lowest_optical_vibration_at_Γ_in_cm⁻¹": 99, "highest_vibration_at_Γ_without_the_longitudinal_shift_in_cm⁻¹": 99}, "structure": {"cell": {"a": 6.668}, "sites": [["Rb", "4a", 0, 0, 0], ["Br", "4b", 0.5, 0.5, 0.5]], "relaxed_in": "LDA", "starting_structure": "a measured one from the Crystallography Open Database"}, "notes_on_the_results": {"notes": ["Optical vibrations at Γ in cm⁻¹: 99 (×3). Its kinetic energy is 52% Br and 48% Rb. In a polar crystal these are the transverse frequencies.", "Each element's frequency in cm⁻¹, if one of its atoms moved in every primitive cell, all in step, with the other atoms held, as a root mean square over sites and directions: Rb 69 and Br 71. The root mean square of all the frequencies at Γ, with the three acoustic ones as zero, is 70 cm⁻¹."]}, "run_times": {"this_calculation": ["Our DFT code, LDA DFPT Γ-point phonons with their ground state (2 atoms, 5×5×5 k-mesh): 2 s on 4 vCPUs (Intel Xeon)."]}}